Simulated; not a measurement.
{"formula": "CaCo4O8", "space_group": "C2/m", "property": "altermagnetism and spin splitting", "method": {"name": "r²SCAN+U (U = 2.3 eV on Co)", "program": "dft", "known_error": "Its classing of a given order agreed with a second analysis for all 137 antiferromagnets in our tests, so it is as sure as the calculated order and structure."}, "notes": ["The remaining notes are on the crystal's structure and ground state.", "In our tests on oxides, the gap in r²SCAN with a U missed measured ones by 0.5 eV on average, and was about as often too wide as too narrow.", "r²SCAN+U can choose the wrong magnetic order, or give one to a crystal that really has none."], "structure": {"cell": {"a": 12.432, "b": 2.866, "c": 8.7, "beta": 129.83}, "sites": [["Ca", "2a", 0, 0, 0], ["Co", "4i", 0.1407, 0, 0.4676], ["Co", "4i", 0.3355, 0, 0.1786], ["O", "4i", 0.0456, 0, 0.7556], ["O", "4i", 0.299, 0, 0.9327], ["O", "4i", 0.3407, 0, 0.6614], ["O", "4i", 0.3701, 0, 0.4097]], "relaxed_in": "r²SCAN+U (U = 2.3 eV on Co)", "starting_structure": "a calculated one from the Materials Project"}, "values": {"is_altermagnet": false, "largest_spin_moment_within_a_sphere_μB": 0.38}, "ground_state": {"method": "r²SCAN+U", "program": "dft", "energy_above_hull_meV_per_atom": 79, "magnetic_order": "antiferromagnetic"}, "notes_on_the_results": {"notes": ["In the calculated order, spins are opposed in all of the Co2–Co2 pairs at 2.79 Å and in none at 2.87 Å. An element's sites are numbered as they come in the structure. The real crystal's pattern can be another.", "It isn't an altermagnet, since an inversion takes one spin's atoms to the other's, which makes the two spins' bands the same at every k-point. None of the orders that were searched is one.", "The remaining notes are on the crystal's structure and ground state.", "The crystal's relaxation began in space group Cm with 13 atoms in the primitive cell, and ended within 0.03 Å of the higher symmetry of space group C2/m.", "Another structure of this formula, one from the Materials Project in space group C2/m too but 25% larger in volume, lies 41 meV per atom below the crystal."]}}